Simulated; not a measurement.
{"film": "amorphous Ga₂O₃", "defect": "one H in an oxygen vacancy", "method": "Plane-wave PAW DFT in VASP 6.6.1, with the potentials In_d, Ga_d_GW, Zn, O and H, at 450 eV, in a periodic amorphous cell of about 72 metal atoms, made self-consistent at the one k-point (¼, ¼, ¼). Each run begins with a rough one in PBEsol, which in a charged cell gives a BRMIX warning, as it starts from neutral atoms. Every run is a single point at a structure that r²SCAN relaxed in our DFT code, in a cell that a learned potential had quenched. A defect's structure is a minimum from a search about one site. It needn't be the lowest there, nor its charge the stable one. The cell has one defect for about 100 O, and a uniform background cancels any charge. Its O are matched to the perfect film's by the least movement, which also names any vacant site, and a distance from the defect is from the nearest of that site and its H. r²SCAN and LAK are meta-GGAs, and HSE06 is a screened hybrid. A quadrupole coupling, as NMR sees it, is C_Q = eQV_zz/h, where V_zz is the largest principal value in size of the electric field gradient at the nucleus, with the atoms at rest and no spin. η is that tensor's asymmetry, from 0 to 1, and near 1 the sign of C_Q means little. Q is 2.85783 for ²H, −25.58 for ¹⁷O, 772 for ¹¹⁵In, 107 for ⁷¹Ga and 122 for ⁶⁷Zn, in mb (Pyykkö, Mol. Phys. 116, 1328, 2018), the last good to 8%. The cores are frozen, so their polarisation is left out. The atoms described are any H, any hydroxyl's O, the nearest metal to any H on metal and, where electrons are trapped, the nearby metal or pair of metals whose spheres gain most s electrons in r²SCAN. Beside an H, those must also match the metals that hold the electrons in our DFT code. If that leaves no O or no metal, the most changed one is added, which is that within 4 Å whose 1s level the defect moves most, up or down. In, Ga and Zn count as bonded to O within 2.65, 2.35 and 2.5 Å, and to H within 2.45, 2.2 and 2.25, and H to O within 1.3.", "film's_making": "The film is modelled by 8 cubic, periodic and stoichiometric cells of 180 atoms, with no surface and no hydrogen of their own. A learned potential cooled each from a melt, at 10 K/ps from 1,900 to 700 K, at no pressure. r²SCAN relaxed the cells to zero pressure, though a cube keeps a shear stress of about 1 GPa, and aged them: it put a vacancy (neutral, and +2) or a proton at each O, or a hydride beside each metal atom, relaxed, undid that and relaxed again, and kept any form that was over 0.04 eV lower with no O–O or metal–metal bond. A wider search can still find lower ones. A sputtered or ALD film isn't made so, and its structure may differ.", "known_errors": "Against PySCF's r²SCAN with all electrons in 11 small molecules, the gradients at In, Ga and Zn were on average 10 to 12% too small with the usual potentials, and 2 to 4% with semicore ones, which free the next s and p shells. With either they were about 4% too small at O, and 3% too large at H. In four cells of amorphous InGaZnO₄, semicore potentials raised In's by 10%, Ga's by 9% and Zn's by 4%. No value here is corrected for that. In five defects' cells with the usual potentials, a cutoff of 600 eV or four k-points moved an element's in r²SCAN by under 1% on average. No larger cell was tried, and no second code has repeated a film.", "lab_check": "Against seven measured couplings of Zn, Ga and O in crystalline oxides and hydroxides, r²SCAN's median miss was 20%, which misses our bar of 15%, LAK's 20% and HSE06's 18%. r²SCAN's were 20 to 26% too small at three Ga, 43% at the one Zn, and up to 17% too large at three O. With semicore potentials, which we tried afterwards, its median miss was 18%. We found none at In or H, or in a film.", "series": "Quadrupole couplings: single H atoms in oxygen vacancies in amorphous Ga₂O₃", "cell": {"name": "cell 3, site 165", "atoms_with_no_defect": "Ga72 O108", "side_Å": 12.74, "film's_density_g/cm³": 5.26}, "charge": "−1", "hydrogen_is": "H on metal", "metals_about_the_vacant_site_in_the_perfect_film": "Ga3", "atoms_within_4_Å_of_the_defect_or_described_below,_by_their_numbers_in_this_cell,_xyz_in_Å": "the vacant site: 0.25 0.12 0.02; H 179: 0.00 0.00 0.00; Ga 54: -1.23 -0.59 -0.88; Ga 68: 0.00 0.84 1.47; O 167: 1.89 0.85 1.12; Ga 50: 2.57 0.66 -0.54; O 75: -0.39 0.02 -2.52; O 78: -0.36 -2.43 -0.68; O 135: -1.81 0.32 1.79; O 83: -2.46 0.91 -0.83; O 77: -0.66 2.57 1.15; O 147: 2.45 -0.81 -1.59; O 177: 1.69 2.09 -1.54; O 140: -0.66 -1.96 2.24; O 170: 0.50 0.36 3.19; Ga 30: 0.48 1.61 -2.82; O 136: -2.80 -1.56 -0.25; Ga 31: -0.86 -3.20 0.95; Ga 2: 2.97 -0.24 2.19; Ga 8: -2.57 1.98 1.55; O 93: 2.26 -1.94 2.40; Ga 26: 1.04 -3.25 -1.67; Ga 35: -2.18 -1.01 3.03; Ga 4: 0.10 4.01 0.26; Ga 51: -2.53 2.05 -2.25; O 91: -0.92 2.80 -2.70; Ga 40: -0.48 4.47 -1.98", "about_this_form": ["Its H is bonded as at charge +1, and metals nearby trap the two further electrons. Except in Ga-rich films with no In, such forms nearly always lie over their site's form at +1 in HSE06, even with the Fermi level at the conduction edge."], "nuclei": [{"nucleus": "²H of atom 179", "is": "an H on metal", "neighbours_(and_how_many_O_each_metal_has)": "Ga at 1.62 Å (4 O), Ga at 1.70 Å (4 O); nearest O at 2.36 and 2.55 Å", "C_Q_MHz": {"r²SCAN": 0.091, "LAK": 0.094, "HSE06": 0.093}, "η": {"r²SCAN": 0.31, "LAK": 0.31, "HSE06": 0.31}}, {"nucleus": "¹⁷O of atom 167", "is": "the most changed O within 4 Å", "neighbours_(and_how_many_O_each_metal_has)": "Ga at 1.80 Å (4 O), Ga at 1.87 Å (4 O), Ga at 1.93 Å (4 O)", "from_the_defect_Å": 2.11, "in_the_perfect_film": "Ga at 1.83 Å (4 O), Ga at 1.87 Å (5 O), Ga at 2.19 Å (5 O)", "moved_from_there_Å": 0.47, "in_the_perfect_film_in_r²SCAN": {"C_Q_MHz": 4.36, "η": 0.59}, "C_Q_MHz": {"r²SCAN": 4.41, "LAK": 4.03, "HSE06": 4.62}, "η": {"r²SCAN": 0.28, "LAK": 0.29, "HSE06": 0.26}}, {"nucleus": "⁷¹Ga of atom 54", "is": "the nearest metal to an H on metal", "neighbours": "O at 1.94, 1.95, 1.95 and 2.05 Å; H at 1.62 Å; nearest metal Ga at 2.93 Å", "from_the_defect_Å": 1.62, "in_the_perfect_film": "O at 1.81, 1.91, 1.96, 2.03 and 2.09 Å; nearest metal Ga at 2.94 Å", "moved_from_there_Å": 0.08, "in_the_perfect_film_in_r²SCAN": {"C_Q_MHz": -23.6, "η": 0.47}, "C_Q_MHz": {"r²SCAN": 16.8, "LAK": 16.8, "HSE06": 16.9}, "η": {"r²SCAN": 0.61, "LAK": 0.6, "HSE06": 0.6}}, {"nucleus": "⁷¹Ga of atom 40", "is": "a metal with a share of the trapped electrons", "neighbours": "O at 1.87, 1.87 and 1.88 Å; nearest metal Ga at 2.36 Å", "from_the_defect_Å": 4.85, "in_the_perfect_film": "O at 1.82, 1.84, 1.84 and 1.85 Å; nearest metal Ga at 2.94 Å", "moved_from_there_Å": 0.34, "s_electrons_gained_in_r²SCAN": 0.12, "in_the_perfect_film_in_r²SCAN": {"C_Q_MHz": 2.8, "η": 0.98}, "C_Q_MHz": {"r²SCAN": -26.3, "LAK": -27.7, "HSE06": -27.5}, "η": {"r²SCAN": 0.28, "LAK": 0.26, "HSE06": 0.26}}, {"nucleus": "⁷¹Ga of atom 4", "is": "a metal with a share of the trapped electrons", "neighbours": "O at 1.86, 1.90 and 1.98 Å; nearest metal Ga at 2.36 Å", "from_the_defect_Å": 3.91, "in_the_perfect_film": "O at 1.80, 1.87, 1.87 and 1.88 Å; nearest metal Ga at 2.90 Å", "moved_from_there_Å": 1.32, "s_electrons_gained_in_r²SCAN": 0.11, "in_the_perfect_film_in_r²SCAN": {"C_Q_MHz": -18.9, "η": 0.64}, "C_Q_MHz": {"r²SCAN": 28.0, "LAK": 28.7, "HSE06": 29.0}, "η": {"r²SCAN": 0.7, "LAK": 0.76, "HSE06": 0.72}}], "other_atoms_within_4_Å": {"columns": "the atom (and its neighbours), its distance from the defect in Å, C_Q in MHz in the perfect film in r²SCAN, the same here in r²SCAN, LAK and HSE06, and η here in r²SCAN", "rows": ["Ga 68 (4 O and 1 H, was 5 O) 1.64 21.5 16.2 16.2 16.7 0.35", "Ga 50 (4 O, was 5 O) 2.45 14.9 27.5 27.7 28.3 0.65", "O 75 (Ga3) 2.55 5.70 5.91 5.59 6.09 0.42", "O 78 (Ga3) 2.55 6.32 6.12 5.78 6.31 0.21", "O 135 (Ga3) 2.57 5.10 4.71 4.45 4.86 0.68", "O 83 (Ga3) 2.75 -2.54 -3.22 -3.06 -3.34 0.96", "O 77 (Ga3) 2.85 5.82 5.39 5.04 5.64 0.54", "O 147 (Ga2, was Ga3) 2.88 5.63 5.73 5.38 5.91 0.54", "O 177 (Ga3) 2.90 3.76 3.80 3.60 3.89 0.49", "O 140 (Ga3) 3.04 6.08 5.40 5.08 5.56 0.74", "O 170 (Ga3) 3.19 5.98 5.32 5.02 5.45 0.47", "Ga 30 (4 O) 3.21 -7.5 10.5 10.5 10.8 0.71", "O 136 (Ga3) 3.22 3.28 3.14 2.93 3.22 0.09", "Ga 31 (4 O) 3.44 15.3 19.4 19.5 19.9 0.09", "Ga 2 (4 O) 3.50 -16.3 11.9 11.9 12.5 0.96", "Ga 8 (5 O) 3.59 18.8 -28.4 -28.8 -29.4 0.38", "O 93 (Ga3) 3.74 5.80 -4.93 -4.68 -5.08 0.90", "Ga 26 (5 O) 3.79 18.1 28.7 29.2 29.6 0.33", "Ga 35 (5 O, was 4 O) 3.87 -17.4 11.5 11.5 11.9 0.49", "Ga 51 (4 O) 3.96 -12.3 -12.8 -12.8 -13.3 0.45", "O 91 (Ga3) 4.00 5.51 4.92 4.59 5.14 0.20"]}, "run_times": ["r²SCAN ground state, with core levels and field gradients, in VASP, 2 runs (180 atoms): 475 to 1,374 s each on 16 vCPUs (AMD EPYC, Intel Xeon).", "LAK ground state, with core levels and field gradients, in VASP (180 atoms): 934 s on 16 vCPUs (AMD EPYC).", "HSE06 ground state, with core levels and field gradients, in VASP (180 atoms): 2,575 s on 16 vCPUs (Intel Xeon)."]}